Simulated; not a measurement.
{"formula": "K2CaEuSb2", "space_group": "P-4m2", "property": "magnetic ordering temperature, exchange couplings and magnons", "method": {"name": "r²SCAN+U (U = 5.4 eV on Eu) linear response, with a classical Monte Carlo", "program": "The DFT code and UppASD 6.0.2", "known_error": "It gave 0.5 to 2.9 times the measured one, and came within a quarter for none."}, "notes": ["The spins are turned slightly, with all the electrons free to relax, and the energy is mapped on E = −Σ J e·e over pairs of unit vectors, so a positive J favours parallel spins.", "The magnons are from linear spin-wave theory without anisotropy.", "The Curie–Weiss temperature is much rougher than an ordering temperature, and can have the wrong sign where couplings compete.", "A coupling's neighbours are the number of such pairs that an atom of its first site has, on average.", "With the same couplings, quantum spins S would have mean-field and Curie–Weiss temperatures (S + 1)/S times as large as these classical ones.", "The model leaves out the spins' dipolar energy, which matters where they order at a few kelvin.", "With a U the couplings and magnons may still be too strong. Classical spins order too low, which can hide that in the temperature.", "The values leave out spin–orbit coupling.", "The remaining notes are on the crystal's structure and ground state.", "r²SCAN can make the volume of a compound of divalent Eu 5% too small.", "r²SCAN puts europium's filled 4f states too high, so the real gap may be much wider than r²SCAN's.", "The ground state's two gaps alone don't show whether spin–orbit coupling has inverted the bands.", "With spin–orbit coupling a gap in r²SCAN+rVV10 is usually too narrow, unless the bands are inverted, so it needn't be nearer the real one than the gap without.", "r²SCAN+rVV10 can choose the wrong magnetic order, or give one to a crystal that really has none."], "caution": "Some of these results are doubtful; see the notes after them.", "values": {"neel_temperature_K": 12, "mean_field_temperature_K": 26, "curie_weiss_temperature_K": -28, "model_keeps_the_order": true, "magnon_bandwidth_meV": 2.0, "fastest_magnon_speed_km_per_s": 1.1, "slowest_magnon_speed_km_per_s": 0.14, "mean_spins_with_what_they_induce_μB": {"Eu": 7.02}, "chief_couplings": [{"pair": "Eu–Eu", "distance_Å": 5.36, "neighbours": 4, "spins": "opposed", "J_meV": -1.72}, {"pair": "Eu–Eu", "distance_Å": 7.58, "neighbours": 4, "spins": "parallel", "J_meV": 0.02}, {"pair": "Eu–Eu", "distance_Å": 10.72, "neighbours": 4, "spins": "parallel", "J_meV": -0.16}]}, "structure": {"cell": {"a": 5.359, "c": 8.304}, "sites": [["K", "2g", 0, 0.5, 0.3691], ["Ca", "1a", 0, 0, 0], ["Eu", "1b", 0.5, 0.5, 0], ["Sb", "2g", 0, 0.5, 0.7909]], "relaxed_in": "r²SCAN+rVV10", "starting_structure": "a calculated one from the Open Quantum Materials Database"}, "ground_state": {"method": "r²SCAN+rVV10", "program": "dft", "energy_above_hull_meV_per_atom": 36, "magnetic_order": "antiferromagnetic"}, "notes_on_the_results": {"notes": ["Europium's couplings are weak, so they can be sensitive to the PAW data, to the U, and to the orbitals on which that acts, which here are orthogonalised pseudo-atomic ones.", "In this calculation it is an insulator.", "All of one atom's couplings add up to: Eu +6.72 meV. In such a sum each counts as positive where it favours this order. The model fades them out between 7 and 14 Å, and each sum is of the faded ones, though the chief couplings are given whole. In the model, parallel spins lie 6.9 meV per spin above this order, with the structure held.", "In the model this order is stable against every small turn, so no spiral, canting or other order lies lower.", "In one direction its order has next to no stiffness, since its layers or chains are hardly coupled or since couplings cancel, and a lone layer or chain of such spins never quite orders. So the Monte Carlo's figure is only an estimate: the temperature at which the order spreads across the finite sample that was simulated, or across one of its layers. Whether and where the real crystal orders would depend on its anisotropy and on quantum fluctuations, which are left out.", "The response is on a k-mesh of 75 points, with a smearing of 0.05 eV."]}, "run_times": {"this_property": ["r²SCAN+U single point (12 atoms, 32 k-points, spin-polarised, light settings): 17 s on 4 vCPUs (Intel Xeon).", "r²SCAN+U single point with exchange couplings (12 atoms, 75 k-points, spin-polarised): 7.7 min on 16 vCPUs (Intel Xeon).", "UppASD, classical Heisenberg Monte Carlo temperature scan with the model's ground state and spin waves (2 spins and 46 couplings per cell, supercells of some thousands of spins): 2.3 min on 2 vCPUs (AMD EPYC).", "Together these used 2.2 vCPU-hours."]}}